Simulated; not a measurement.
{"formula": "Cu6MgOF11", "space_group": "P1", "property": "magnetic ground state among collinear orders", "method": {"name": "r²SCAN+U (U = 3 eV on Cu)", "program": "dft", "known_error": "It can choose the wrong order, or give one to a crystal that really has none, and on three antiferromagnets of divalent Cu in our tests, r²SCAN with a U made the strongest coupling 1.3 to 1.9 times the measured one. Its competing phases and elements may have used any of our builds. Put on one zero, their energies agreed within 0.13 meV per atom in nine of ten, but about one magnetic run in fifty ended in another state."}, "notes": ["The moments are spins alone, and a site's is that within a sphere whose radius is about 0.4 of its atom's shortest bond.", "A label such as Cu1 counts that element's sites, in the structure's order.", "In our tests on five chlorides and bromides, the gap in r²SCAN with a U was up to 1.5 eV too narrow. We have tested no fluoride, whose gap may be several eV too narrow."], "caution": "Some of these results are doubtful; see the notes after them.", "values": {"magnetic_order": "antiferromagnetic", "kind_of_order_is_decided_in_this_method": true, "net_moment_μB_per_formula_unit": 0.0, "site_moments_μB": {"Cu1": [0.46, -0.46], "Cu2": [0.68, -0.68], "Cu3": [0.76, -0.76], "Cu4": [0.78, -0.78], "Cu5": [0.34, -0.34], "Cu6": [0.79, -0.79], "O": [0.28, -0.28], "F1": [0.03, -0.03], "F4": [0.05, -0.05], "F6": [0.05, -0.05], "F7": [0.04, -0.04], "F8": [0.1, -0.1]}, "list_of_orders": [{"order": "the ground state's order (spins opposed in all of the Cu2–Cu6 pairs at 3.09 Å, none of the Cu3–Cu4 pairs at 3.09 Å, all of the Cu1–Cu6 pairs at 3.10 Å, all of the Cu1–Cu5 pairs at 3.41 Å, all of the Cu4–Cu6 pairs at 3.56 Å, all of the Cu2–Cu4 pairs at 3.68 Å and all of the Cu1–Cu4 pairs at 3.79 Å)", "energy_meV_per_magnetic_atom": -5.1}, {"order": "spins opposed in all of the Cu2–Cu6 pairs at 3.09 Å, none of the Cu3–Cu4 pairs at 3.09 Å, none of the Cu1–Cu6 pairs at 3.10 Å, all of the Cu1–Cu5 pairs at 3.41 Å, none of the Cu4–Cu6 pairs at 3.56 Å, all of the Cu2–Cu4 pairs at 3.68 Å and all of the Cu1–Cu4 pairs at 3.79 Å", "energy_meV_per_magnetic_atom": -5.1}, {"order": "spins opposed in all of the Cu2–Cu6 pairs at 3.09 Å, all of the Cu3–Cu4 pairs at 3.09 Å, none of the Cu1–Cu6 pairs at 3.10 Å, none of the Cu1–Cu5 pairs at 3.41 Å, all of the Cu4–Cu6 pairs at 3.56 Å, all of the Cu2–Cu4 pairs at 3.68 Å and all of the Cu1–Cu4 pairs at 3.79 Å", "energy_meV_per_magnetic_atom": -4.8}, {"order": "parallel spins", "energy_meV_per_magnetic_atom": 0}]}, "structure": {"cell": {"a": 5.453, "b": 5.649, "c": 7.588, "alpha": 95.45, "beta": 93.95, "gamma": 91.82}, "sites": [["Cu", "1a", 0, 0, 0], ["Cu", "1a", -0.0259, 0.626, 0.7069], ["Cu", "1a", 0.4302, 0.8621, 0.3481], ["Cu", "1a", 0.4789, 0.4955, 0.0227], ["Cu", "1a", 0.5643, 0.0018, 0.824], ["Cu", "1a", 0.9325, 0.3289, 0.3439], ["Mg", "1a", 0.4578, 0.4569, 0.537], ["O", "1a", 0.8733, 0.9234, 0.7739], ["F", "1a", 0.0876, 0.0509, 0.2527], ["F", "1a", 0.1214, 0.3478, 0.5775], ["F", "1a", 0.1962, 0.6368, 0.9245], ["F", "1a", 0.3026, 0.5395, 0.3004], ["F", "1a", 0.3241, 0.1779, 0.9498], ["F", "1a", 0.3633, 0.7999, 0.5929], ["F", "1a", 0.5768, 0.1623, 0.4254], ["F", "1a", 0.5858, 0.8153, 0.1281], ["F", "1a", 0.6315, 0.436, 0.7615], ["F", "1a", 0.77, 0.3556, 0.1176], ["F", "1a", 0.7749, 0.5973, 0.4578]], "relaxed_in": "r²SCAN+U (U = 3 eV on Cu)", "starting_structure": "a calculated one from the Materials Project"}, "ground_state": {"method": "r²SCAN+U", "program": "dft", "energy_above_hull_meV_per_atom": 107}, "notes_on_the_results": {"notes": ["By their coarse meshes of k-points, the list's energies can be several meV off.", "The crystal's relaxation moved far from the starting structure.", "Another structure of this formula, one from the Materials Project in space group P1 too but with its atoms arranged differently, lies 22 meV per atom below the crystal.", "Spins are parallel out to 2.91 Å, and opposed in all of the Cu2–Cu6 pairs at 3.08 Å and in none of the Cu3–Cu4 pairs at 3.10 Å. The pairs that F bridges at over 140° are Cu–F–Cu at 3.66 Å (142°), all opposed.", "This is the lowest state found from 52 collinear starts. The list's distances and energies, per Cu, are from rougher runs with fewer k-points, on the structure relaxed from parallel spins. With the two compared states relaxed and with the full k-points, this state lies 6.7 meV per Cu below parallel spins. The list leaves out further states, from −4.6 up.", "The electrons with a U may settle in several states, and this is the lowest that a search found in this cell."]}}